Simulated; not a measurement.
{"formula": "RuPt6Zn", "space_group": "P4/mmm", "property": "band gap", "method": {"name": "HSE06, without phonons or spin–orbit coupling", "program": "dft", "known_error": "In our tests HSE06 closed several narrow gaps, of up to 0.3 eV, and an optical one of 0.75 eV. A zero can also be false where the real crystal has a lower symmetry."}, "notes": ["The remaining notes are on the crystal's structure and ground state.", "The magnetic orders were compared without spin–orbit coupling, which is strong on Ru, and can change which is lowest.", "r²SCAN can give a metal moments that are too large, or that the real one lacks, and can choose the wrong order."], "structure": {"cell": {"a": 3.916, "c": 7.811}, "sites": [["Ru", "1a", 0, 0, 0], ["Pt", "1c", 0.5, 0.5, 0], ["Pt", "1d", 0.5, 0.5, 0.5], ["Pt", "4i", 0, 0.5, 0.2509], ["Zn", "1b", 0, 0, 0.5]], "relaxed_in": "r²SCAN", "starting_structure": "a calculated one from the Alexandria database"}, "values": {"band_gap_eV": 0.0}, "ground_state": {"method": "r²SCAN", "program": "dft", "energy_above_hull_meV_per_atom": 29, "band_gap_eV": 0.0, "band_gap_with_spin_orbit_eV": 0.0, "magnetic_order": "ferromagnetic"}, "notes_on_the_results": {"notes": ["Neither spin has a gap at the Fermi level in HSE06."]}, "run_times": {"this_property": ["HSE06 single point with band energies (8 atoms, 128 k-points, bands at 6 k-points, spin-polarised): 43 s on 16 vCPUs (AMD EPYC).", "HSE06 single point (8 atoms, 128 k-points, spin-polarised): 27 s on 16 vCPUs (AMD EPYC).", "Together these used 19 vCPU-minutes."]}}